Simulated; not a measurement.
{"series": "C on the Si site of 4H-SiC in a stack of SiO₂ on the polar faces of 4H-SiC, by its depth at interface 2, the C face, (000-1), of 4H-SiC under SiO₂", "what_changes": "its depth, and with it the local bonds and strain, and the potential of any built-in field, which in a glass is an accident of this small cell", "about": "These values are gathered from the members' own records, and the series may have further members that aren't given here. A pair of members is compared in the methods that have both. The methods disagree on it if two put it in opposite orders, each by more than any stated margin, and it's otherwise too close to tell if one is within that margin. Signs are counted likewise. A percentage is null where the mean size is within the margin. Agreement between methods doesn't show that they're right.", "quantities": [{"quantity": "the level +1/0, in eV over the valence edge of 4H-SiC", "methods_and_checks": ["Plane-wave PAW DFT, with waves that fade out about a cutoff of 510 eV and end at 561, the one k-point (¼, ¼, ¼) and 0.01 eV of Gaussian smearing. The meta-GGA r²SCAN and the screened hybrid HSE06 each relaxed all the atoms, at a fixed lattice. Each cell is a periodic stack of 200 to 350 atoms or so, and a charge's images are corrected for in a model of layered dielectrics. Each charge has the lowest form that a search found near that site with the charge kept at the defect. Where a level lies outside the stack's gap, one of its charges is only metastable, and may lie several eV over a form that gives its carrier to the bands. A layer's band edges are calculated apart, in the same functional on a k-mesh, and lined up by the potential at its inner atoms. They are the bulk material's, and lack a thin layer's confinement, though a monolayer's are those of the lone sheet. A crystal's have r²SCAN's shift from spin–orbit coupling, which nothing else has, and a glass's lie in the tails of its bands. Against 10 measured levels of dangling bonds at Si and SiC under SiO₂, HSE06 was 0.58 eV off on average (28% of the gap). That failed our check, as it did no better between like cases than predicting no change. On Si its +1/0 levels were on average 0.31 eV too low (28%), and its 0/−1 levels 0.13 eV too high (12%). On SiC those of a C adatom over a second-layer C, which may not be the measured centre, were 2.01 eV too high (62%). On the hollow site, which was tried afterwards, its +1/0 level was 0.43 eV too low (13%), and its 0/−1 level 0.92 eV too high (28%). Against 46 measured levels of main-group defects in bulk crystals, placed in the middle of such stacks' channels, HSE06 gave a value for 43, and was 0.13 eV off on average (7% of the gap). That missed our marks, but beat predicting no change between like cases. Against 24 measured levels of transition metals placed likewise, HSE06 was 0.18 eV off on average (13% of the gap). That passed our check. Against 9 measured levels in insulators, which are less surely assigned, HSE06 gave a value for 7, and was 0.54 eV off on average (8% of the insulator's calculated gap), mostly too low. That missed our marks, but beat predicting no change between like cases. Against 36 measured valence offsets at insulators, HSE06 was 0.73 eV off on average (36% of their size), mostly too low. That missed our marks, but beat predicting no change between like cases. HSE06's isotropic hyperfine couplings were a median of 22% from 9 measured ones. That missed our marks, but beat predicting no change between like cases."], "members": [{"member": "1.4 Å into the 4H-SiC from interface 2, the C face, (000-1), of 4H-SiC under SiO₂ (at Si28, which was bonded to four C)", "note": "In HSE06 these two charges are never the lowest together. In HSE06 these atoms have left their sites in the clean stack, by up to 2.2 Å: in charge +2, C14; in charge −2, O271. The energies and levels of such a charge include that rearrangement.", "HSE06": -0.06, "HISS": 0.2, "TASK": -0.32, "r²SCAN": -0.28}, {"member": "3.8 Å into the 4H-SiC from interface 2, the C face, (000-1), of 4H-SiC under SiO₂ (at Si53, which was bonded to four C)", "HSE06": -0.3, "HISS": -0.01, "TASK": -0.44, "r²SCAN": -0.47}], "agreement": {"margin": 0.05, "HISS against HSE06": {"on_each_member's_sign": {"agree": 0, "disagree": 1, "too_close_to_tell": 1}, "on_each_pair's_order": {"agree": 1, "disagree": 0}, "mean_difference": 0.275, "mean_absolute_difference_as_percent_of_the_mean_size": 152.8, "mean_absolute_difference_in_changes_between_members_as_percent_of_their_mean_size": 12.5}, "TASK against HSE06": {"on_each_member's_sign": {"agree": 2, "disagree": 0}, "on_each_pair's_order": {"agree": 1, "disagree": 0}, "mean_difference": -0.2, "mean_absolute_difference_as_percent_of_the_mean_size": 111.1, "mean_absolute_difference_in_changes_between_members_as_percent_of_their_mean_size": 50.0}, "r²SCAN against HSE06": {"on_each_member's_sign": {"agree": 2, "disagree": 0}, "on_each_pair's_order": {"agree": 1, "disagree": 0}, "mean_difference": -0.195, "mean_absolute_difference_as_percent_of_the_mean_size": 108.3, "mean_absolute_difference_in_changes_between_members_as_percent_of_their_mean_size": 20.8}}}, {"quantity": "the formation energy of charge +1, in eV, with atoms exchanged with their elements and the Fermi level at the valence edge of 4H-SiC", "methods_and_checks": ["Plane-wave PAW DFT, with waves that fade out about a cutoff of 510 eV and end at 561, the one k-point (¼, ¼, ¼) and 0.01 eV of Gaussian smearing. The meta-GGA r²SCAN and the screened hybrid HSE06 each relaxed all the atoms, at a fixed lattice. Each cell is a periodic stack of 200 to 350 atoms or so, and a charge's images are corrected for in a model of layered dielectrics. Each charge has the lowest form that a search found near that site with the charge kept at the defect. Where a level lies outside the stack's gap, one of its charges is only metastable, and may lie several eV over a form that gives its carrier to the bands. A layer's band edges are calculated apart, in the same functional on a k-mesh, and lined up by the potential at its inner atoms. They are the bulk material's, and lack a thin layer's confinement, though a monolayer's are those of the lone sheet. A crystal's have r²SCAN's shift from spin–orbit coupling, which nothing else has, and a glass's lie in the tails of its bands. Against 10 measured levels of dangling bonds at Si and SiC under SiO₂, HSE06 was 0.58 eV off on average (28% of the gap). That failed our check, as it did no better between like cases than predicting no change. On Si its +1/0 levels were on average 0.31 eV too low (28%), and its 0/−1 levels 0.13 eV too high (12%). On SiC those of a C adatom over a second-layer C, which may not be the measured centre, were 2.01 eV too high (62%). On the hollow site, which was tried afterwards, its +1/0 level was 0.43 eV too low (13%), and its 0/−1 level 0.92 eV too high (28%). Against 46 measured levels of main-group defects in bulk crystals, placed in the middle of such stacks' channels, HSE06 gave a value for 43, and was 0.13 eV off on average (7% of the gap). That missed our marks, but beat predicting no change between like cases. Against 24 measured levels of transition metals placed likewise, HSE06 was 0.18 eV off on average (13% of the gap). That passed our check. Against 9 measured levels in insulators, which are less surely assigned, HSE06 gave a value for 7, and was 0.54 eV off on average (8% of the insulator's calculated gap), mostly too low. That missed our marks, but beat predicting no change between like cases. Against 36 measured valence offsets at insulators, HSE06 was 0.73 eV off on average (36% of their size), mostly too low. That missed our marks, but beat predicting no change between like cases. HSE06's isotropic hyperfine couplings were a median of 22% from 9 measured ones. That missed our marks, but beat predicting no change between like cases."], "members": [{"member": "1.4 Å into the 4H-SiC from interface 2, the C face, (000-1), of 4H-SiC under SiO₂ (at Si28, which was bonded to four C)", "note": "In HSE06 these atoms have left their sites in the clean stack, by up to 2.2 Å: in charge +2, C14; in charge −2, O271. The energies and levels of such a charge include that rearrangement.", "HSE06": 3.47, "HISS": 3.58, "r²SCAN": 3.71}, {"member": "3.8 Å into the 4H-SiC from interface 2, the C face, (000-1), of 4H-SiC under SiO₂ (at Si53, which was bonded to four C)", "HSE06": 4.22, "HISS": 4.28, "r²SCAN": 4.44}], "agreement": {"margin": 0.05, "all methods": {"on_each_member's_sign": {"agree": 2, "disagree": 0}, "on_each_pair's_order": {"agree": 1, "disagree": 0}}, "HISS against HSE06": {"on_each_member's_sign": {"agree": 2, "disagree": 0}, "on_each_pair's_order": {"agree": 1, "disagree": 0}, "mean_difference": 0.085, "mean_absolute_difference_as_percent_of_the_mean_size": 2.2, "mean_absolute_difference_in_changes_between_members_as_percent_of_their_mean_size": 6.7}, "r²SCAN against HSE06": {"on_each_member's_sign": {"agree": 2, "disagree": 0}, "on_each_pair's_order": {"agree": 1, "disagree": 0}, "mean_difference": 0.23, "mean_absolute_difference_as_percent_of_the_mean_size": 6.0, "mean_absolute_difference_in_changes_between_members_as_percent_of_their_mean_size": 2.7}}}, {"quantity": "the formation energy of charge 0, in eV, with atoms exchanged with their elements", "methods_and_checks": ["Plane-wave PAW DFT, with waves that fade out about a cutoff of 510 eV and end at 561, the one k-point (¼, ¼, ¼) and 0.01 eV of Gaussian smearing. The meta-GGA r²SCAN and the screened hybrid HSE06 each relaxed all the atoms, at a fixed lattice. Each cell is a periodic stack of 200 to 350 atoms or so, and a charge's images are corrected for in a model of layered dielectrics. Each charge has the lowest form that a search found near that site with the charge kept at the defect. Where a level lies outside the stack's gap, one of its charges is only metastable, and may lie several eV over a form that gives its carrier to the bands. A layer's band edges are calculated apart, in the same functional on a k-mesh, and lined up by the potential at its inner atoms. They are the bulk material's, and lack a thin layer's confinement, though a monolayer's are those of the lone sheet. A crystal's have r²SCAN's shift from spin–orbit coupling, which nothing else has, and a glass's lie in the tails of its bands. Against 10 measured levels of dangling bonds at Si and SiC under SiO₂, HSE06 was 0.58 eV off on average (28% of the gap). That failed our check, as it did no better between like cases than predicting no change. On Si its +1/0 levels were on average 0.31 eV too low (28%), and its 0/−1 levels 0.13 eV too high (12%). On SiC those of a C adatom over a second-layer C, which may not be the measured centre, were 2.01 eV too high (62%). On the hollow site, which was tried afterwards, its +1/0 level was 0.43 eV too low (13%), and its 0/−1 level 0.92 eV too high (28%). Against 46 measured levels of main-group defects in bulk crystals, placed in the middle of such stacks' channels, HSE06 gave a value for 43, and was 0.13 eV off on average (7% of the gap). That missed our marks, but beat predicting no change between like cases. Against 24 measured levels of transition metals placed likewise, HSE06 was 0.18 eV off on average (13% of the gap). That passed our check. Against 9 measured levels in insulators, which are less surely assigned, HSE06 gave a value for 7, and was 0.54 eV off on average (8% of the insulator's calculated gap), mostly too low. That missed our marks, but beat predicting no change between like cases. Against 36 measured valence offsets at insulators, HSE06 was 0.73 eV off on average (36% of their size), mostly too low. That missed our marks, but beat predicting no change between like cases. HSE06's isotropic hyperfine couplings were a median of 22% from 9 measured ones. That missed our marks, but beat predicting no change between like cases."], "members": [{"member": "1.4 Å into the 4H-SiC from interface 2, the C face, (000-1), of 4H-SiC under SiO₂ (at Si28, which was bonded to four C)", "note": "In HSE06 these atoms have left their sites in the clean stack, by up to 2.2 Å: in charge +2, C14; in charge −2, O271. The energies and levels of such a charge include that rearrangement.", "HSE06": 3.41, "HISS": 3.77, "r²SCAN": 3.43}, {"member": "3.8 Å into the 4H-SiC from interface 2, the C face, (000-1), of 4H-SiC under SiO₂ (at Si53, which was bonded to four C)", "HSE06": 3.92, "HISS": 4.26, "r²SCAN": 3.97}, {"member": "6.4 Å into the 4H-SiC from interface 2, the C face, (000-1), of 4H-SiC under SiO₂ (at Si90, which was bonded to four C)", "HSE06": 3.79, "HISS": 4.14, "r²SCAN": 3.85}], "agreement": {"margin": 0.05, "all methods": {"on_each_member's_sign": {"agree": 3, "disagree": 0}, "on_each_pair's_order": {"agree": 3, "disagree": 0}}, "HISS against HSE06": {"on_each_member's_sign": {"agree": 3, "disagree": 0}, "on_each_pair's_order": {"agree": 3, "disagree": 0}, "mean_difference": 0.35, "mean_absolute_difference_as_percent_of_the_mean_size": 9.4, "mean_absolute_difference_in_changes_between_members_as_percent_of_their_mean_size": 3.9}, "r²SCAN against HSE06": {"on_each_member's_sign": {"agree": 3, "disagree": 0}, "on_each_pair's_order": {"agree": 3, "disagree": 0}, "mean_difference": 0.0433, "mean_absolute_difference_as_percent_of_the_mean_size": 1.2, "mean_absolute_difference_in_changes_between_members_as_percent_of_their_mean_size": 7.8}}}]}